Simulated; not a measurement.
{"formula": "W2CoB2", "space_group": "Immm", "property": "core-level shift in X-ray photoemission", "of": {"line": "W 4f", "reference": "tungsten, in space group 229"}, "method": {"name": "r²SCAN without spin–orbit coupling, with a core electron lifted to the Fermi level on one atom in a supercell of 40 atoms, and the valence electrons relaxed (ΔSCF). Our own script subtracts the reference crystal's result", "program": "VASP 6.6.1", "known_error": "In our tests on 43 lines of metals it missed the measured shifts by 0.3 eV on average, and Pd's and Pt's in intermetallics were about 0.6 too high."}, "notes": ["A positive shift is a higher binding energy than the reference's. The initial-state part is from the level's depth in the ground state, and the screening part is positive where the hole is screened less well than in the reference. Satellites, vibrations and surfaces are left out.", "The level's depth is from the crystal's own cell, and the screening part from two runs of the supercell with the same settings, with the hole and without. There the hole's atom is a species of its own, and the others may have softer PAW files.", "The reference was calculated at its measured structure."], "values": {"binding_energy_from_the_fermi_level_eV": 31.59, "binding_energy_shift_eV": 0.19, "initial_state_part_eV": 0.24, "screening_part_eV": -0.05, "counted_from": "the Fermi level", "reference_counted_from": "the Fermi level"}, "structure": {"cell": {"a": 3.167, "b": 4.54, "c": 7.067}, "sites": [["W", "4i", 0, 0, 0.2988], ["Co", "2b", 0, 0.5, 0.5], ["B", "4g", 0, 0.2931, 0]], "relaxed_in": "r²SCAN", "starting_structure": "a measured one from the Crystallography Open Database"}, "ground_state": {"method": "r²SCAN", "program": "our DFT code", "energy_above_hull_meV_per_atom": 0, "magnetic_order": "none"}, "run_times": {"this_property": ["VASP, r²SCAN ground state with its core levels, 2 runs: 26 s (1 atom, 24×24×24 k-mesh) and 76 s (5 atoms, 1,728 k-points) on 16 vCPUs.", "VASP, r²SCAN ΔSCF core-level binding energy from a ground state and a core-hole run, 2 runs (4×4×4 k-mesh): 5.2 min (27 atoms) and 12 min (40 atoms) on 16 vCPUs.", "Together these used 5.1 vCPU-hours.", "Its runs, timed or not, include those on its reference."]}}